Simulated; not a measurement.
{"formula": "CrP3O9", "space_group": "Cc", "property": "phonon spectrum", "method": {"name": "harmonic phonons by finite displacements in r²SCAN+U", "program": "Our DFT code for the forces and phonopy 4.13 for the interpolation, with our own scripts for the force constants and sums", "known_error": "In our tests of r²SCAN, 11 of 136 crystals with a measured structure had an imaginary mode, and in 7 crystals whose lowest mode was at 20i to 73i cm⁻¹, VASP's lay within 9 cm⁻¹ of it."}, "notes": ["The LO–TO splitting is from Born charges and ε∞ found by perturbation theory in our DFT code with PBEsol+U, on the crystal as relaxed in PBEsol+U, with a U of 2.8 eV on Cr, so the longitudinal modes and the highest frequency are less sure than the rest.", "The optical frequencies at Γ are without the shift of the longitudinal modes.", "The zone's boundary is listed only where a wave doubles the cell.", "A negative frequency is an imaginary one.", "Wavevectors q are in the reciprocal axes of the conventional cell.", "The remaining notes are on the crystal's structure and ground state.", "In our tests on oxides, the gap in r²SCAN with a U missed measured ones by 0.5 eV on average, and was about as often too wide as too narrow.", "r²SCAN+U can choose the wrong magnetic order, or give one to a crystal that really has none."], "caution": "Some of these results are doubtful; see the notes after them.", "structure": {"cell": {"a": 13.064, "b": 6.427, "c": 9.369, "beta": 126.55}, "sites": [["Cr", "4a", 0, 0.239, 0], ["P", "4a", 0.1358, 0.102, 0.8216], ["P", "4a", 0.2429, 0.4499, 0.7365], ["P", "4a", 0.362, 0.0861, 0.6758], ["O", "4a", 0.0269, 0.1155, 0.8329], ["O", "4a", 0.1181, 0.0358, 0.181], ["O", "4a", 0.1518, 0.4074, 0.0893], ["O", "4a", 0.1664, 0.3284, 0.7918], ["O", "4a", 0.265, 0.05, 0.007], ["O", "4a", 0.2779, 0.2827, 0.647], ["O", "4a", 0.3577, 0.4608, 0.4023], ["O", "4a", 0.3962, 0.029, 0.3368], ["O", "4a", 0.4682, 0.1509, 0.6683]], "relaxed_in": "r²SCAN+U (U = 1 eV on Cr)", "starting_structure": "a calculated one from the Materials Project"}, "values": {"has_imaginary_modes": true, "most_imaginary_frequency_cm-1": -21, "most_imaginary_at": "q = (1, 1/5, 0)", "highest_frequency_cm-1": 1336, "optical_frequencies_at_gamma_cm-1": [85, 106, 113, 116, 120, 146, 150, 154, 176, 185, 204, 215, 224, 231, 240, 249, 258, 261, 280, 294, 305, 308, 318, 329, 337, 345, 349, 354, 364, 368, 384, 396, 402, 406, 413, 414, 437, 440, 449, 470, 475, 497, 497, 525, 540, 551, 555, 572, 577, 591, 607, 657, 688, 706, 726, 757, 784, 972, 1019, 1028, 1067, 1078, 1087, 1139, 1151, 1152, 1170, 1179, 1206, 1209, 1222, 1223, 1228, 1232, 1335], "highest_longitudinal_frequency_at_gamma_cm-1": 1336, "frequencies_at_zone_boundary_cm-1": {"q = (1, 0, 0)": [13, 72, 89, 99, 116, 122, 127, 143, 143, 156, 157, 170, 182, 193, 203, 223, 228, 242, 257, 259, 272, 274, 286, 289, 298, 310, 322, 335, 348, 351, 354, 359, 380, 388, 389, 399, 410, 414, 429, 438, 446, 455, 459, 482, 512, 517, 530, 539, 549, 550, 572, 589, 603, 607, 666, 684, 705, 729, 756, 781, 972, 1024, 1037, 1068, 1093, 1135, 1143, 1145, 1159, 1163, 1184, 1197, 1215, 1217, 1221, 1237, 1327, 1327], "q = (1/2, 1/2, 1/2)": [53, 60, 84, 101, 105, 114, 121, 128, 142, 152, 159, 168, 174, 204, 208, 217, 233, 235, 251, 259, 269, 274, 283, 289, 296, 321, 332, 336, 344, 346, 359, 366, 377, 382, 392, 404, 413, 425, 428, 440, 441, 449, 468, 491, 501, 506, 529, 531, 544, 552, 573, 580, 600, 609, 666, 671, 714, 727, 774, 777, 988, 992, 1055, 1080, 1094, 1121, 1146, 1154, 1156, 1163, 1187, 1189, 1212, 1218, 1229, 1233, 1310, 1323], "q = (1/2, 1/2, 0)": [57, 69, 85, 94, 106, 111, 120, 133, 143, 158, 161, 178, 185, 185, 189, 215, 222, 238, 250, 266, 270, 284, 285, 290, 305, 318, 329, 341, 344, 346, 361, 366, 376, 381, 395, 406, 410, 412, 430, 438, 442, 453, 463, 488, 497, 510, 527, 534, 553, 564, 568, 573, 604, 607, 664, 683, 701, 728, 774, 777, 972, 1022, 1032, 1087, 1099, 1118, 1142, 1149, 1157, 1164, 1186, 1192, 1213, 1219, 1228, 1234, 1315, 1319], "q = (0, 0, 1/2)": [58, 58, 86, 86, 92, 92, 109, 109, 142, 142, 162, 162, 185, 185, 206, 206, 240, 240, 272, 272, 289, 289, 305, 305, 313, 313, 334, 334, 343, 343, 354, 354, 365, 365, 398, 398, 415, 415, 430, 430, 442, 442, 486, 486, 499, 499, 536, 536, 564, 564, 576, 576, 604, 604, 670, 670, 716, 716, 772, 772, 997, 997, 1058, 1058, 1091, 1091, 1146, 1146, 1158, 1158, 1195, 1195, 1221, 1221, 1227, 1227, 1333, 1333], "q = (1, 0, 1/2)": [66, 66, 101, 101, 114, 114, 124, 124, 161, 161, 165, 165, 188, 188, 203, 203, 231, 231, 253, 253, 265, 265, 297, 297, 315, 315, 327, 327, 346, 346, 365, 365, 379, 379, 401, 401, 410, 410, 421, 421, 446, 446, 477, 477, 510, 510, 531, 531, 557, 557, 591, 591, 597, 597, 671, 671, 721, 721, 771, 771, 996, 996, 1055, 1055, 1105, 1105, 1147, 1147, 1159, 1159, 1186, 1186, 1220, 1220, 1235, 1235, 1323, 1323]}, "dispersion_cm-1": {"(ζ, 0, 0)": {"ζ = 0": [0, 0, 0, 85, 106, 113, 117, 121, 146, 150, 154, 176, 185, 205, 215, 224, 231, 240, 249, 259, 261, 280, 294, 305, 308, 321, 330, 337, 345, 351, 354, 368, 372, 388, 401, 405, 411, 413, 422, 437, 441, 449, 473, 475, 497, 497, 525, 544, 555, 557, 572, 590, 601, 607, 657, 688, 706, 726, 759, 784, 972, 1019, 1028, 1069, 1078, 1132, 1143, 1152, 1166, 1170, 1179, 1206, 1209, 1222, 1225, 1228, 1316, 1335], "ζ = 1/2*": [55, 70, 71, 78, 89, 113, 121, 133, 145, 153, 173, 177, 178, 195, 202, 208, 233, 239, 257, 264, 266, 276, 298, 303, 308, 310, 321, 339, 340, 352, 356, 364, 377, 385, 395, 397, 408, 414, 433, 438, 440, 452, 470, 482, 499, 507, 530, 532, 549, 564, 580, 588, 603, 603, 662, 685, 706, 726, 758, 782, 972, 1021, 1032, 1068, 1084, 1133, 1144, 1146, 1165, 1166, 1181, 1201, 1214, 1219, 1222, 1234, 1322, 1332], "ζ = 1": [13, 72, 89, 99, 116, 122, 127, 143, 143, 156, 157, 170, 182, 193, 203, 223, 228, 242, 257, 259, 272, 274, 286, 289, 298, 310, 322, 335, 348, 351, 354, 359, 380, 388, 389, 399, 410, 414, 429, 438, 446, 455, 459, 482, 512, 517, 530, 539, 549, 550, 572, 589, 603, 607, 666, 684, 705, 729, 756, 781, 972, 1024, 1037, 1068, 1093, 1135, 1143, 1145, 1159, 1163, 1184, 1197, 1215, 1217, 1221, 1237, 1327, 1327]}, "(0, ζ, 0)": {"ζ = 0": [0, 0, 0, 85, 106, 113, 117, 120, 146, 150, 154, 176, 185, 204, 215, 224, 231, 240, 249, 258, 261, 280, 294, 305, 308, 318, 329, 338, 349, 352, 361, 364, 373, 384, 396, 402, 406, 414, 421, 440, 444, 466, 470, 476, 497, 507, 540, 541, 551, 557, 572, 577, 591, 607, 657, 693, 711, 726, 757, 784, 972, 1024, 1061, 1067, 1087, 1125, 1139, 1151, 1158, 1170, 1182, 1206, 1209, 1223, 1228, 1232, 1289, 1336], "ζ = 1/2*": [43, 72, 87, 94, 99, 109, 122, 137, 144, 153, 167, 172, 179, 199, 206, 218, 222, 235, 236, 260, 271, 274, 282, 296, 312, 317, 331, 336, 343, 346, 364, 369, 379, 380, 398, 401, 409, 413, 429, 437, 444, 455, 462, 488, 508, 512, 529, 536, 545, 550, 568, 582, 602, 609, 663, 682, 700, 728, 774, 775, 972, 1022, 1033, 1084, 1104, 1120, 1142, 1150, 1156, 1164, 1186, 1194, 1212, 1218, 1226, 1233, 1309, 1322], "ζ = 3/4*": [-15, 59, 88, 100, 113, 130, 134, 142, 152, 158, 161, 172, 175, 192, 196, 210, 229, 238, 243, 259, 266, 283, 285, 296, 305, 311, 327, 331, 340, 346, 362, 369, 379, 387, 392, 407, 411, 415, 427, 434, 440, 458, 460, 491, 501, 518, 527, 536, 542, 554, 571, 594, 595, 610, 666, 682, 701, 730, 764, 781, 972, 1022, 1034, 1083, 1095, 1128, 1143, 1145, 1158, 1162, 1184, 1196, 1215, 1218, 1223, 1236, 1320, 1322], "ζ = 1": [13, 72, 89, 99, 116, 122, 127, 143, 143, 156, 157, 170, 182, 193, 203, 223, 228, 242, 257, 259, 272, 274, 286, 289, 298, 310, 322, 335, 348, 351, 354, 359, 380, 388, 389, 399, 410, 414, 429, 438, 446, 455, 459, 482, 512, 517, 530, 539, 549, 550, 572, 589, 603, 607, 666, 684, 705, 729, 756, 781, 972, 1024, 1037, 1068, 1093, 1135, 1143, 1145, 1159, 1163, 1184, 1197, 1215, 1217, 1221, 1237, 1327, 1327]}, "(0, 0, ζ)": {"ζ = 0": [0, 0, 0, 85, 106, 113, 117, 120, 146, 150, 154, 176, 185, 204, 215, 224, 232, 240, 249, 259, 261, 280, 294, 305, 308, 323, 337, 339, 345, 349, 354, 366, 368, 389, 396, 404, 405, 413, 417, 437, 441, 449, 475, 491, 497, 499, 525, 545, 555, 561, 572, 580, 601, 607, 657, 688, 706, 726, 758, 784, 990, 1019, 1028, 1069, 1078, 1105, 1140, 1152, 1155, 1170, 1179, 1207, 1219, 1222, 1225, 1228, 1323, 1335], "ζ = 1/4*": [41, 47, 64, 78, 88, 109, 112, 115, 136, 149, 172, 172, 176, 198, 205, 210, 236, 243, 256, 275, 276, 281, 295, 303, 314, 315, 335, 341, 342, 345, 355, 363, 367, 378, 392, 404, 413, 414, 420, 435, 440, 447, 480, 488, 497, 501, 527, 544, 558, 562, 575, 578, 602, 606, 661, 681, 710, 723, 763, 781, 992, 1007, 1042, 1067, 1082, 1101, 1142, 1150, 1155, 1164, 1186, 1204, 1220, 1222, 1226, 1227, 1327, 1335], "ζ = 1/2": [58, 58, 86, 86, 92, 92, 109, 109, 142, 142, 162, 162, 185, 185, 206, 206, 240, 240, 272, 272, 289, 289, 305, 305, 313, 313, 334, 334, 343, 343, 354, 354, 365, 365, 398, 398, 415, 415, 430, 430, 442, 442, 486, 486, 499, 499, 536, 536, 564, 564, 576, 576, 604, 604, 670, 670, 716, 716, 772, 772, 997, 997, 1058, 1058, 1091, 1091, 1146, 1146, 1158, 1158, 1195, 1195, 1221, 1221, 1227, 1227, 1333, 1333]}}, "density_of_states": {"bin_width_cm-1": 100, "percent_of_modes": [6, 12, 13, 15, 12, 10, 4, 5, 0, 1, 5, 9, 5, 3], "percent_imaginary": "<0.1"}, "mean_frequency_cm-1": null, "zero_point_energy_meV_per_atom": null, "vibrational_entropy_J_per_K_mol_atoms": null, "isochoric_heat_capacity_J_per_K_mol_atoms": null}, "ground_state": {"method": "r²SCAN+U", "program": "our DFT code", "energy_above_hull_meV_per_atom": 9, "magnetic_order": "ferromagnetic", "kind_of_order_is_decided_in_this_method": false}, "notes_on_the_results": {"notes": ["The force constants are from frozen waves at 6 distinct wavevectors, on a superlattice that is at least 12 Å across. One more wave was calculated, where the interpolation was imaginary.", "There are imaginary modes at 1 of the 7 wavevectors that were calculated. The lowest calculated mode is 21i cm⁻¹ at q = (1, 1/5, 0). It has 80% of its kinetic energy on O and 18% on P. O moves furthest. So the crystal would probably distort at 0 K, unless zero-point motion prevents it. Heat can make such a structure stable, which harmonic phonons can't show.", "The sums over the modes don't count as values, since they need every mode to be real. With every imaginary mode taken as a real one of the same size, the sums over the zone give a mean frequency of 549 cm⁻¹, a zero-point energy of 102.1 meV per atom, and at 298 K an entropy of 14.5 and a heat capacity of 15.2 J/(K·mol of atoms). The lowest gap in the spectrum runs from 611 to 657 cm⁻¹.", "The forces are those of its calculated ferromagnetic order at 0 K.", "The dispersion's lines are in the reciprocal axes of the conventional cell, and run from Γ up to the wave that doubles the primitive cell. A point with * is interpolated, which is least sure for the lowest branches, and can make a real mode imaginary. At ζ = 0 the longitudinal modes have their shift for that direction. Here the interpolation may well make the lowest modes too soft.", "The remaining notes are on the crystal's structure and ground state.", "The crystal lies 9 meV per atom above another structure of this formula, a measured one (COD 2106239) in space group P2_1/c.", "The magnetic order is undecided, since the lowest states are too close to rank with confidence.", "The gap depends on the order: in r²SCAN+U and on the same k-points, another state, with opposed spins and no net moment, has a gap that is 0.20 eV wider."]}, "run_times": {"this_property": ["Our DFT code, r²SCAN+U single point, 392 runs (spin-polarised): from 9 s (26 atoms, 32 k-points) to 2.0 min (130 atoms, 9 k-points) on 16 vCPUs, summing to 3.7 h.", "Our DFT code, PBEsol+U single point, 2 runs (26 atoms, spin-polarised): 46 s (36 k-points) and 58 s (120 k-points) on 4 vCPUs (Intel Xeon).", "Our DFT code, PBEsol+U relaxation (26 atoms, 36 k-points, spin-polarised, 6 steps): 18 s on 16 vCPUs (Intel Xeon Platinum 8488C).", "Our DFT code, PBEsol+U single point with band energies, 2 runs (26 atoms, 120 k-points, spin-polarised): 61 s (bands at 29 k-points) and 2.3 min (bands at 78 k-points) on 4 vCPUs.", "Our DFT code, PBEsol+U DFPT permittivity and Born charges with their ground state (26 atoms, 36 k-points, spin-polarised): 3.4 min on 16 vCPUs (AMD EPYC).", "phonopy, phonon spectrum and thermal properties from given force constants (26 atoms): 15 s on 4 vCPUs (Intel Xeon).", "phonopy, phonon density of states from given force constants (26 atoms): 6 s on 4 vCPUs (Intel Xeon).", "phonopy, phonon dispersion from given force constants (26 atoms): 1 s on 4 vCPUs (Intel Xeon).", "Together these used 60 vCPU-hours."]}}